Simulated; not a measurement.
{"material": "amorphous SiO₂/largely crystalline HfO₂ with an oxide layer of 50% Li and 50% Ta", "family": "dipole layers between amorphous silica and largely crystalline hafnia", "design": {"dopant": "Li", "codopant": "Ta", "share": 50}, "added_cations_1e14_per_cm2": {"Li": 3.63, "Ta": 3.63}, "method": "Learned potentials made this structure. NEP89 quenched the two films, and PET-MAD relaxed them, and then, with every mass set to 25 u, melted the middle of the stack at 5000 K, held it at 3200 K for 4.5 ps, cooled it to 1400 K in 9 ps and then to 100 K, and relaxed it. r²SCAN at 500 eV (PAW, Γ point, dipole correction) then relaxed it for up to 12 steps, towards 0.12 eV/Å. Atoms tagged 0 stayed where the potentials put them, and those tagged 2 moved as one body. The undoped stacks' and crystalline oxides' values were calculated beforehand in the DFT code, with the same PAW files. A threshold shift is the vacuum step of a blank, which is the same stack with a layer of HfO₂, less this stack's.", "check_against_measurements": "This method missed its check: for six elements, differences between mean shifts were 0.32 V off, where 0.25 was allowed and predicting no change gives 0.44. That supports a large change's direction, and not its size. The other quantities are unchecked. No measured shift was compared for Li.", "limits": "There is no silicon channel, gate metal or fixed charge, and the layer was put at the interface by hand. The potentials have no explicit long-range electrostatics. PET-MAD's energies favour large dipoles more than r²SCAN's do, so it probably exaggerates differences between layers. The slab's free faces can set its gap. The melt's height is fixed by an assumed volume for each oxide, which the added thickness mostly repeats.", "note": "This is one small glass. Its step scatters from glass to glass by 0.6 to 1.2 V, depending on the layer, so only the mean of many is a prediction. A state's shares are as the DFT code divides it among the atoms, and another division would give other shares.", "zero_of_the_shifts": "The blank only adds HfO₂ to HfO₂, which should shift nothing, yet its vacuum step lies 0.26 ± 0.05 V from that of the stack with no layer, for an unknown cause. So the zero of these shifts is unsure by about that much, and those from the blank were mostly more negative than the measured ones.", "threshold_shift_of_all_cells_V": {"mean": -0.584, "standard_error": 0.069, "cells": 128, "mean_from_the_stack_with_no_layer": -0.319}, "r2SCAN": {"vacuum_step_hafnia_less_silica_eV": -2.859, "slab_gap_eV": 3.152, "highest_filled_state_shares": {"O": 0.94, "Si": 0.04, "Hf": 0.0, "Ta": 0.0, "Li": 0.02}, "lowest_empty_state_shares": {"O": 0.4, "Si": 0.0, "Hf": 0.59, "Ta": 0.01, "Li": 0.0}, "threshold_shift_V": 1.688, "largest_force_left_eV_per_angstrom": 0.097, "dopants": {"Li": {"effective_coordination_number": 3.12, "oxygen_bond_angstrom": 1.964, "share_of_its_oxygens_on_Si": 0.45, "share_of_its_oxygens_on_Hf": 0.18}, "Ta": {"effective_coordination_number": 4.1, "oxygen_bond_angstrom": 1.897, "share_of_its_oxygens_on_Si": 0.0, "share_of_its_oxygens_on_Hf": 0.69}}, "Si_O_Si_bridges": 48, "oxygens_on_one_Si": 1, "O_O_bonds": 0}, "structure_from_the_learned_potentials": {"cell_angstrom": [10.5, 10.5, 29.0], "elements": "O O O O O Si Si O O O O O O O Si O O Si O O O Si Si Si Si O O Si O O O Si O Si O O O O O O O Si O O O Si O Si O O Si Si O O Si O Si O O Si Si O O O Si O Si O O Si O Si Hf Hf Hf Hf Hf O O O O Hf O O Hf O Hf Hf Hf O O O O Hf O Hf O O O O O O O O O O O O O O O Hf Hf O Hf O Hf O O O Hf O Hf O O O O Hf O Hf O Hf Hf Hf O O O O O O O O O Hf O Ta O Li O O Li Ta Li O O O O O O Ta O Li O Ta", "tags": "11101111001111100001111010001011000001101101100001000001001011000110000121212121212221212211122211122221221121121221221211112211111121221221221111111111111111111111", "positions_angstrom": [[2.86, 8.547, 12.792], [2.242, 7.506, 10.511], [2.245, 4.668, 10.211], [6.349, 4.383, 5.958], [7.013, 8.914, 9.567], [3.026, 7.136, 11.89], [1.873, 4.101, 11.693], [4.617, 7.105, 11.551], [3.03, 7.819, 6.311], [0.044, 4.913, 8.689], [0.005, 0.383, 10.017], [8.052, 3.704, 12.352], [8.239, 9.79, 12.028], [8.411, 3.55, 16.022], [2.668, 10.052, 12.19], [4.617, 9.996, 6.479], [5.6, 1.878, 5.965], [1.66, 4.864, 8.745], [2.139, 3.711, 7.713], [2.276, 5.821, 12.486], [7.345, 7.333, 11.587], [6.58, 3.534, 11.64], [2.46, 8.801, 9.581], [7.954, 4.515, 6.223], [6.039, 6.508, 11.05], [3.749, 8.804, 8.66], [10.024, 2.492, 7.644], [2.183, 3.877, 6.092], [6.61, 2.916, 10.123], [4.959, 3.397, 8.038], [1.118, 0.066, 12.421], [9.503, 3.372, 11.69], [3.728, 3.622, 5.662], [8.817, 10.15, 6.359], [9.662, 0.844, 5.627], [1.021, 2.878, 5.497], [1.15, 9.013, 8.657], [5.63, 2.536, 12.507], [6.228, 6.455, 9.431], [2.187, 6.271, 8.15], [0.234, 4.35, 12.169], [4.102, 2.186, 11.998], [5.723, 0.973, 8.437], [9.461, 8.47, 10.128], [2.763, 10.039, 10.574], [6.803, 7.678, 8.51], [1.872, 5.429, 5.683], [10.202, 9.527, 9.141], [5.679, 7.827, 7.34], [3.683, 0.74, 12.646], [5.149, 3.364, 6.41], [10.038, 2.383, 6.016], [9.385, 9.998, 7.86], [8.171, 4.303, 7.838], [5.798, 0.552, 6.855], [4.197, 2.123, 10.355], [9.48, 3.697, 8.586], [8.848, 3.365, 5.476], [9.717, 1.817, 12.099], [4.233, 8.568, 7.145], [7.999, 8.709, 10.91], [9.229, 3.315, 10.105], [7.244, 10.468, 6.475], [8.555, 5.945, 5.706], [9.135, 7.288, 6.425], [3.15, 3.417, 12.486], [5.356, 2.349, 9.236], [8.223, 7.359, 7.784], [0.26, 7.228, 6.603], [1.817, 6.752, 6.638], [8.934, 8.699, 5.624], [0.514, 1.159, 11.328], [0.961, 1.336, 23.087], [5.214, 4.868, 19.487], [3.556, 3.086, 22.003], [0.029, 8.152, 19.45], [8.804, 6.586, 21.979], [3.903, 1.245, 17.869], [2.439, 4.835, 21.707], [6.336, 6.56, 19.623], [7.684, 4.837, 21.695], [2.716, 3.026, 18.064], [4.926, 3.09, 23.476], [7.368, 10.08, 23.513], [6.22, 1.334, 23.099], [9.071, 10.243, 19.798], [3.556, 6.588, 22.0], [7.816, 3.018, 17.97], [8.802, 10.086, 21.978], [2.113, 3.084, 23.524], [6.363, 3.161, 19.448], [8.326, 6.814, 16.131], [3.818, 10.107, 19.832], [6.221, 4.836, 23.096], [10.171, 3.086, 23.454], [0.965, 4.833, 23.089], [1.444, 10.151, 16.124], [6.759, 1.268, 17.804], [1.185, 4.607, 17.559], [4.966, 1.342, 21.517], [4.966, 8.336, 21.516], [7.37, 6.586, 23.51], [2.111, 6.586, 23.516], [1.155, 3.122, 19.679], [7.685, 8.335, 21.692], [10.213, 1.339, 21.498], [3.859, 2.993, 19.823], [9.086, 6.465, 19.886], [10.214, 8.34, 21.5], [6.55, 8.367, 17.841], [1.369, 1.486, 17.847], [6.222, 8.333, 23.094], [7.741, 6.61, 18.159], [7.369, 3.087, 23.512], [0.965, 8.337, 23.087], [3.818, 6.714, 19.813], [3.554, 10.089, 21.999], [4.925, 10.089, 23.471], [9.141, 4.868, 17.937], [2.11, 10.087, 23.52], [2.565, 10.223, 17.897], [9.013, 8.208, 18.209], [5.261, 1.307, 19.392], [6.351, 10.078, 19.666], [10.172, 6.587, 23.454], [4.925, 6.588, 23.476], [3.541, 6.304, 16.107], [5.099, 8.385, 19.378], [3.57, 8.431, 17.876], [2.607, 6.629, 17.895], [3.724, 3.326, 16.233], [0.032, 4.79, 19.451], [8.802, 3.087, 21.979], [0.001, 1.391, 19.397], [2.438, 1.338, 21.704], [10.213, 4.834, 21.502], [9.064, 2.999, 19.731], [2.44, 8.34, 21.706], [4.964, 4.841, 21.516], [0.836, 7.61, 17.244], [10.169, 10.092, 23.453], [7.684, 1.335, 21.701], [6.309, 4.925, 17.533], [7.816, 10.01, 18.191], [9.144, 9.733, 16.403], [4.758, 4.873, 16.128], [10.296, 8.103, 14.278], [8.314, 0.828, 12.992], [1.071, 9.892, 19.23], [5.981, 5.007, 11.601], [9.933, 9.568, 13.125], [9.839, 7.946, 16.0], [0.627, 6.294, 13.455], [1.419, 2.452, 11.055], [1.184, 6.496, 19.525], [9.324, 1.462, 17.654], [5.811, 4.949, 14.701], [0.531, 2.66, 15.6], [10.435, 5.572, 15.058], [10.454, 0.802, 15.957], [9.706, 0.608, 14.365], [7.627, 5.199, 14.879], [3.702, 4.89, 18.191], [10.21, 4.225, 16.205]]}, "structure_after_r2SCAN": {"cell_angstrom": [10.5, 10.5, 29.0], "elements": "O O O O O Si Si O O O O O O O Si O O Si O O O Si Si Si Si O O Si O O O Si O Si O O O O O O O Si O O O Si O Si O O Si Si O O Si O Si O O Si Si O O O Si O Si O O Si O Si Hf Hf Hf Hf Hf O O O O Hf O O Hf O Hf Hf Hf O O O O Hf O Hf O O O O O O O O O O O O O O O Hf Hf O Hf O Hf O O O Hf O Hf O O O O Hf O Hf O Hf Hf Hf O O O O O O O O O Hf O Ta O Li O O Li Ta Li O O O O O O Ta O Li O Ta", "tags": "11101111001111100001111010001011000001101101100001000001001011000110000121212121212221212211122211122221221121121221221211112211111121221221221111111111111111111111", "positions_angstrom": [[2.851, 8.502, 12.8], [2.23, 7.482, 10.509], [2.235, 4.612, 10.208], [6.349, 4.383, 5.958], [7.0, 8.911, 9.561], [2.996, 7.089, 11.89], [1.869, 4.034, 11.681], [4.592, 7.046, 11.555], [3.03, 7.819, 6.311], [0.044, 4.913, 8.689], [-0.026, 0.357, 10.058], [8.033, 3.651, 12.367], [8.231, 9.712, 12.006], [8.146, 2.986, 15.96], [2.653, 10.007, 12.197], [4.617, 9.996, 6.479], [5.6, 1.878, 5.965], [1.66, 4.864, 8.745], [2.139, 3.711, 7.713], [2.246, 5.767, 12.476], [7.327, 7.296, 11.562], [6.565, 3.494, 11.619], [2.456, 8.777, 9.576], [7.954, 4.515, 6.223], [6.017, 6.473, 11.033], [3.749, 8.804, 8.66], [10.024, 2.492, 7.644], [2.183, 3.877, 6.092], [6.607, 2.901, 10.106], [4.959, 3.397, 8.038], [1.104, 0.005, 12.455], [9.488, 3.318, 11.693], [3.728, 3.622, 5.662], [8.817, 10.15, 6.359], [9.662, 0.844, 5.627], [1.021, 2.878, 5.497], [1.15, 9.013, 8.657], [5.632, 2.47, 12.476], [6.211, 6.446, 9.42], [2.187, 6.271, 8.15], [0.228, 4.288, 12.186], [4.095, 2.138, 11.981], [5.723, 0.973, 8.437], [9.459, 8.437, 10.102], [2.741, 10.006, 10.588], [6.803, 7.678, 8.51], [1.872, 5.429, 5.683], [10.202, 9.527, 9.141], [5.679, 7.827, 7.34], [3.668, 0.7, 12.647], [5.149, 3.364, 6.41], [10.038, 2.383, 6.016], [9.385, 9.998, 7.86], [8.171, 4.303, 7.838], [5.798, 0.552, 6.855], [4.185, 2.101, 10.342], [9.48, 3.697, 8.586], [8.848, 3.365, 5.476], [9.706, 1.775, 12.165], [4.233, 8.568, 7.145], [7.994, 8.656, 10.871], [9.241, 3.278, 10.11], [7.244, 10.468, 6.475], [8.555, 5.945, 5.706], [9.135, 7.288, 6.425], [3.151, 3.369, 12.488], [5.345, 2.342, 9.222], [8.223, 7.359, 7.784], [0.26, 7.228, 6.603], [1.817, 6.752, 6.638], [8.934, 8.699, 5.624], [0.494, 1.104, 11.376], [0.682, 0.704, 23.041], [4.93, 4.249, 19.43], [3.276, 2.454, 21.956], [-0.267, 7.536, 19.388], [8.524, 5.954, 21.932], [3.628, 0.614, 17.828], [2.16, 4.202, 21.66], [6.054, 5.939, 19.575], [7.405, 4.205, 21.648], [2.435, 2.403, 18.005], [4.647, 2.458, 23.429], [7.089, 9.448, 23.466], [5.941, 0.702, 23.052], [8.781, 9.616, 19.743], [3.277, 5.956, 21.953], [7.555, 2.387, 17.904], [8.522, 9.454, 21.932], [1.833, 2.451, 23.477], [6.085, 2.549, 19.368], [8.044, 6.228, 16.069], [3.54, 9.487, 19.799], [5.942, 4.204, 23.049], [9.891, 2.453, 23.408], [0.686, 4.201, 23.042], [1.211, 9.563, 16.078], [6.494, 0.637, 17.769], [0.895, 4.022, 17.545], [4.686, 0.71, 21.47], [4.687, 7.704, 21.469], [7.09, 5.954, 23.463], [1.832, 5.954, 23.469], [0.866, 2.501, 19.645], [7.406, 7.703, 21.645], [9.933, 0.707, 21.451], [3.582, 2.366, 19.775], [8.795, 5.847, 19.835], [9.934, 7.708, 21.453], [6.253, 7.74, 17.792], [1.097, 0.855, 17.827], [5.943, 7.701, 23.047], [7.449, 5.99, 18.089], [7.09, 2.455, 23.465], [0.685, 7.705, 23.04], [3.536, 6.081, 19.78], [3.275, 9.457, 21.952], [4.646, 9.457, 23.424], [8.859, 4.25, 17.896], [1.831, 9.454, 23.473], [2.286, 9.596, 17.852], [8.715, 7.587, 18.146], [4.988, 0.686, 19.337], [6.068, 9.444, 19.622], [9.892, 5.955, 23.407], [4.646, 5.955, 23.429], [3.214, 5.692, 16.072], [4.814, 7.755, 19.332], [3.289, 7.804, 17.856], [2.306, 6.014, 17.861], [3.416, 2.702, 16.195], [-0.248, 4.176, 19.411], [8.523, 2.454, 21.933], [-0.279, 0.774, 19.356], [2.158, 0.706, 21.658], [9.934, 4.202, 21.455], [8.774, 2.383, 19.698], [2.161, 7.707, 21.659], [4.684, 4.208, 21.47], [0.552, 7.031, 17.233], [9.89, 9.46, 23.406], [7.405, 0.703, 21.654], [5.994, 4.342, 17.48], [7.518, 9.369, 18.14], [8.926, 9.16, 16.376], [4.438, 4.266, 16.098], [10.056, 7.622, 14.24], [8.3, 0.704, 12.958], [0.788, 9.268, 19.196], [5.989, 4.976, 11.618], [9.833, 9.22, 13.06], [9.576, 7.347, 15.935], [0.515, 5.898, 13.439], [1.405, 2.392, 11.094], [0.895, 5.885, 19.506], [9.068, 0.902, 17.61], [5.506, 4.352, 14.692], [0.294, 2.116, 15.635], [10.243, 5.085, 15.081], [10.227, 0.232, 15.944], [9.539, 0.146, 14.33], [7.335, 4.564, 14.747], [3.408, 4.271, 18.151], [9.942, 3.684, 16.164]]}, "run_times": ["melt and quench of 2 cells with the learned potential PET-MAD, 64 runs (164 atoms): 1,994 to 6,087 s each on 4 vCPUs (AMD EPYC, Intel Xeon).", "r²SCAN relaxation, 128 runs (164 atoms): 133 to 857 s each on 16 vCPUs (AMD EPYC, Intel Xeon).", "HSE06 single point, 4 runs (164 atoms): 592 to 781 s each on 16 vCPUs (AMD EPYC, Intel Xeon)."]}